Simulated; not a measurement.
{"formula": "AgNbO(SeO3)2", "space_group": "Cmcm", "property": "relaxed structure and formation energy", "method": {"name": "r²SCAN+rVV10", "program": "dft", "known_error": "On layered crystals in our tests, it missed measured formation enthalpies by 0.08 eV per atom and volumes by 1.9% on average. Its competing phases and elements may have used any of our builds. Put on one zero, their energies agreed within 0.13 meV per atom in nine of ten, but about one magnetic run in fifty ended in another state."}, "notes": ["A learned potential took the relaxation's first steps, and DFT finished it. No distortion of lower symmetry was looked for, except any that an order of spins or orbitals brings, so the crystal may be unstable against one.", "The hull is built from a list of measured and predicted phases of these elements, in the same method. Most of those were relaxed by a learned potential and then loosely by DFT, which in a few left the potential's cell as it was.", "In our tests the cohesive energies of 22 transition metals missed by 0.4 eV per atom on average, and a compound carries its elements' errors in proportion.", "A label such as O1 counts that element's sites, in the structure's order.", "The formation energy is relative to fcc Ag, bcc Nb, trigonal Se and O₂ molecules.", "Our list of phases has no other structure of this formula, so none was compared.", "r²SCAN+rVV10 puts Cu's and Ag's filled d levels too high, so such a compound's gap is typically 0.8 to 1.5 eV too narrow, and can close."], "structure": {"cell": {"a": 10.691, "b": 7.748, "c": 7.288}, "sites": [["Ag", "4a", 0, 0, 0], ["Nb", "4b", 0, 0.5, 0], ["Se", "8g", 0.2127, 0.2351, 0.25], ["O", "4c", 0, 0.5829, 0.25], ["O", "8g", 0.1462, 0.0406, 0.25], ["O", "16h", 0.1318, 0.3287, 0.0665]], "relaxed_in": "r²SCAN+rVV10", "before_relaxation": {"source": "a measured one from the Crystallography Open Database", "space_group": "Cmcm", "cell": {"a": 10.813, "b": 7.792, "c": 7.363}, "sites": [["Ag", "4a", 0, 0, 0], ["Nb", "4b", 0, 0.5, 0], ["Se", "8g", 0.2081, 0.2392, 0.25], ["O", "4c", 0, 0.5873, 0.25], ["O", "8g", 0.1468, 0.0447, 0.25], ["O", "16h", 0.1297, 0.3317, 0.068]]}}, "values": {"formation_energy_eV_per_atom": -1.43, "energy_above_hull_meV_per_atom": 0, "cohesive_energy_eV_per_atom": 4.64, "band_gap_eV": 1.78, "gap_is_direct": true, "least_direct_gap_eV": 1.78, "density_g_per_cm3": 5.18, "volume_Å3_per_atom": 13.72, "magnetic_order": "none", "dimensions_of_bonding": 2, "is_polar": false, "nearest_neighbours_Å": {"Se–O": 1.67, "Nb–O": 1.93, "Ag–O": 2.42}, "neighbours": {"Ag": "8 O (4 at 2.42 and 4 at 2.95 Å)", "Nb": "6 O (2 at 1.93 and 4 at 2.00 Å) [NbO₆ octahedron]", "Se": "3 O (1 at 1.67 and 2 at 1.75 Å) [SeO₃ trigonal pyramid]", "O1": "2 Nb at 1.93 Å (141° apart)", "O2": "1 Se at 1.67 Å and 2 Ag at 2.42 Å", "O3": "1 Se at 1.75 Å, 1 Nb at 2.00 Å (Se–O–Nb 144°) and 1 Ag at 2.95 Å"}, "shortest_distances_of_other_pairs_Å": {"Ag–Ag": 3.64, "Nb–Nb": 3.64, "Ag–Nb": 3.87}, "lowest_mixture_of_other_formulas": [{"formula": "Ag2Nb4O7(SeO3)4", "space_group": "P-1", "share_of_atoms": 0.659, "formation_energy_eV_per_atom": -1.799, "structure_is_by_analogy": true}, {"formula": "SeO2", "space_group": "P4_2/mbc", "share_of_atoms": 0.204, "formation_energy_eV_per_atom": -0.753, "structure_is_from": "the Materials Project"}, {"formula": "Ag2SeO3", "space_group": "P2_1/c", "share_of_atoms": 0.136, "formation_energy_eV_per_atom": -0.593, "structure_is_from": "the Materials Project"}], "energy_above_that_mixture_meV_per_atom": -9}, "measured": ["Measured at an unlisted temperature: a = 10.813 Å, b = 7.792 Å and c = 7.363 Å (Qian et al., RSC Advances, 2016; COD 7226304). The relaxed volume is 2.7% smaller. In the measured cell, the relaxed fractional coordinates put every atom within 0.06 Å of its measured place.", "Measured: band gap 3.12 eV (powder, 295 K, diffuse reflectance).", "Measured: volume 14.10 Å³/atom (293 K, diffraction)."], "notes_on_the_results": {"notes": ["Through its 8 O, Ag shares edges with 2 Ag, 2 Nb and 4 Se. Through its 6 O, Nb shares edges with 2 Ag, and corners with 2 Nb (Nb–O–Nb 141°) and 4 Se. Through its 3 O, Se shares edges with 2 Ag, and corners with 2 Nb.", "The strongest bonds, judged by their lengths, form layers, and the shortest contact between those is Se–O at 2.81 Å.", "The relaxed crystal is itself among the listed phases, and the Materials Project or the COD lists a sample in its space group.", "No moments survive from a start with parallel spins.", "The band gap is direct, at the zone-boundary point k = (0.5, 0.5, 0). Here k is in the reciprocal axes of the conventional cell."]}, "run_times": {"relaxation_and_ground_state": ["r²SCAN+rVV10 single point (22 atoms, 36 k-points, spin-polarised): 19 s on 4 vCPUs (AMD EPYC).", "r²SCAN+rVV10 relaxation, 2 runs (22 atoms): 7 s (128 k-points, 2 steps) and 13 s (36 k-points, 10 steps) on 16 vCPUs.", "r²SCAN+rVV10 single point with band energies, 2 runs (22 atoms, 36 k-points): 4 s (bands at 17 k-points) and 11 s (bands at 53 k-points) on 16 vCPUs (AMD EPYC).", "Together these used 11 vCPU-minutes."]}}